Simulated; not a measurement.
{"material": "Ag(001) on CoSi(110) (FeSi structure)", "family": "metal films on silicides and a germanide", "design": {"metal": "Ag(001)", "substrate": "CoSi(110)"}, "interface": "Ag(001) on CoSi(110) (FeSi structure)", "metal_structure": "fcc", "model": "A clean film on a clean face, at 0 K. It is strained to a common cell with at least six of its atoms to a layer, and never to a smaller one or a multiple of that, even where the two lattices match, so it usually meets the face at many different sites. The work of adhesion is the work to part them, or twice the metal's surface energy if that is less. The contact angle follows from it by the Young–Dupré equation.", "method": "r²SCAN+rVV10 with PAW at 450 eV, in the DFT code. The learned potential PET-MAD searched for the face's reconstruction and the film's placing, and DFT relaxed the lowest that it found, with the ceramic's lower half held and the film's outer layers rigid. There is no dipole correction. Each material's crystal and surface energy, and an insulator's band edges, were calculated once beforehand, and aren't among this design's timed runs.", "check_against_measurements": {"summary": "No measurement of wetting was found for these crystals, so the values are unchecked. On insulating oxides and halides, the same method's changes were 0.73 J/m² off, against 0.84 for predicting none.", "properties": {}}, "work_of_adhesion_J_per_m2": 2.12, "work_to_part_J_per_m2": 2.12, "work_to_part_before_sides_relax_J_per_m2": 2.35, "work_to_part_by_PET_MAD_J_per_m2": 1.72, "given_back_as_sides_relax_J_per_m2": {"film": 0.19, "ceramic": 0.05}, "contact_angle_degrees": 51, "metal_surface_energy_J_per_m2": 1.29, "ceramic_surface_energy_mean_of_both_faces_J_per_m2": 2.45, "first_layer_above_highest_ceramic_atom_angstrom": 1.74, "first_layer_to_nearest_ceramic_atom": {"Ag–Si": {"least_angstrom": 2.39, "mean_angstrom": 2.56, "film_atoms": 10, "film_atoms_near_the_least": 9, "near_means_within_angstrom": 0.35}, "Ag–Co": {"least_angstrom": 2.66, "mean_angstrom": 2.87, "film_atoms": 10, "film_atoms_near_the_least": 8, "near_means_within_angstrom": 0.35}}, "in_the_top_angstrom_of_a_cell_of_the_bare_face": "2 Si and 1 Co", "area_angstrom2": 81.2, "film_principal_strains": [0.0186, -0.0397], "angle_as_laid_between_film_shortest_in_plane_bond_and_face_shortest_repeat_degrees": 25.2, "k_mesh": [4, 2, 1], "crystals": ["CoSi is indexed in P213, with a = 4.376 Å, as DFT relaxed it. It started from the Crystallography Open Database's entry 1010036, which PET-MAD relaxed first."], "structure_relaxed_by_PET_MAD": {"cell_angstrom": [[-6.188, 0.0, 0.0], [0.0, -13.127, 0.0], [0.0, 0.0, 27.873]], "elements": ["Si", "Si", "Si", "Co", "Co", "Co", "Si", "Si", "Si", "Co", "Co", "Co", "Co", "Co", "Co", "Co", "Co", "Co", "Si", "Si", "Si", "Si", "Si", "Si", "Si", "Si", "Si", "Co", "Co", "Co", "Si", "Si", "Si", "Co", "Co", "Co", "Co", "Co", "Co", "Co", "Co", "Co", "Si", "Si", "Si", "Si", "Si", "Si", "Si", "Si", "Si", "Co", "Co", "Co", "Si", "Si", "Si", "Co", "Co", "Co", "Co", "Co", "Co", "Co", "Co", "Co", "Si", "Si", "Si", "Si", "Si", "Si", "Ag", "Ag", "Ag", "Ag", "Ag", "Ag", "Ag", "Ag", "Ag", "Ag", "Ag", "Ag", "Ag", "Ag", "Ag", "Ag", "Ag", "Ag", "Ag", "Ag", "Ag", "Ag", "Ag", "Ag", "Ag", "Ag", "Ag", "Ag", "Ag", "Ag", "Ag", "Ag", "Ag", "Ag", "Ag", "Ag", "Ag", "Ag", "Ag", "Ag"], "positions_angstrom": [[-2.959, -6.095, 5.5], [-2.959, -1.719, 5.5], [-2.959, -10.471, 5.5], [-2.418, -8.262, 6.094], [-2.418, -3.887, 6.094], [-2.418, -12.638, 6.094], [-0.535, -7.01, 6.042], [-0.535, -2.634, 6.042], [-0.535, -11.386, 6.042], [-0.067, -4.866, 6.728], [-0.067, -0.49, 6.728], [-0.067, -9.242, 6.728], [-4.607, -7.004, 6.892], [-4.607, -2.628, 6.892], [-4.607, -11.379, 6.892], [-2.205, -6.088, 7.656], [-2.205, -1.712, 7.656], [-2.205, -10.463, 7.656], [-4.101, -4.767, 7.426], [-4.101, -0.392, 7.426], [-4.101, -9.143, 7.426], [-1.541, -8.329, 8.167], [-1.541, -3.953, 8.167], [-1.541, -12.705, 8.167], [-6.16, -6.151, 8.536], [-6.16, -1.776, 8.536], [-6.16, -10.527, 8.536], [-5.522, -8.279, 9.136], [-5.522, -3.904, 9.136], [-5.522, -12.655, 9.136], [-3.682, -6.968, 9.112], [-3.682, -2.592, 9.112], [-3.682, -11.343, 9.112], [-3.094, -4.831, 9.768], [-3.094, -0.456, 9.768], [-3.094, -9.207, 9.768], [-1.538, -7.02, 10.032], [-1.534, -2.648, 10.026], [-1.54, -11.397, 10.028], [-5.301, -6.085, 10.663], [-5.296, -1.718, 10.661], [-5.3, -10.476, 10.666], [-0.958, -4.782, 10.681], [-0.959, -0.402, 10.676], [-0.961, -9.157, 10.674], [-4.662, -8.336, 11.248], [-4.654, -3.963, 11.266], [-4.659, -12.706, 11.269], [-3.08, -6.139, 11.646], [-3.11, -1.781, 11.609], [-3.105, -10.525, 11.645], [-2.434, -8.28, 12.173], [-2.434, -3.912, 12.17], [-2.439, -12.651, 12.161], [-0.546, -6.938, 12.34], [-0.527, -2.581, 12.288], [-0.546, -11.337, 12.331], [0.002, -4.8, 12.897], [-0.007, -0.449, 12.876], [-0.016, -9.202, 12.854], [-4.596, -7.031, 13.05], [-4.592, -2.674, 13.111], [-4.608, -11.424, 13.122], [-2.182, -6.062, 13.764], [-2.19, -1.694, 13.635], [-2.204, -10.448, 13.735], [-4.072, -4.809, 13.779], [-4.093, -0.46, 13.776], [-4.114, -9.168, 13.742], [-1.592, -8.311, 14.246], [-1.557, -3.801, 14.248], [-1.596, -12.699, 14.248], [-9.646, -15.252, 15.925], [-6.742, -14.444, 15.788], [-10.865, -12.428, 15.96], [-8.374, -17.96, 16.343], [-11.817, -17.11, 15.763], [-9.446, -22.18, 16.15], [-6.982, -20.365, 16.245], [-10.49, -19.673, 15.736], [-8.177, -24.628, 16.302], [-12.165, -22.999, 15.552], [-11.355, -14.678, 18.129], [-8.868, -13.454, 18.174], [-6.364, -12.125, 18.248], [-10.173, -17.233, 18.228], [-7.603, -15.994, 18.164], [-11.32, -21.298, 18.147], [-8.914, -19.952, 18.271], [-6.343, -18.623, 18.265], [-10.134, -23.919, 18.251], [-7.58, -22.592, 18.231], [-9.484, -15.362, 20.336], [-7.009, -14.049, 20.336], [-10.722, -12.736, 20.336], [-8.247, -17.987, 20.336], [-11.96, -16.674, 20.336], [-9.484, -21.925, 20.336], [-7.009, -20.613, 20.336], [-10.722, -19.3, 20.336], [-8.247, -24.551, 20.336], [-11.96, -23.238, 20.336], [-11.341, -14.705, 22.373], [-8.866, -13.393, 22.373], [-6.39, -12.08, 22.373], [-10.103, -17.331, 22.373], [-7.628, -16.018, 22.373], [-11.341, -21.269, 22.373], [-8.866, -19.956, 22.373], [-6.39, -18.644, 22.373], [-10.103, -23.894, 22.373], [-7.628, -22.582, 22.373]]}, "structure_relaxed_by_DFT": {"cell_angstrom": [[-6.188, 0.0, 0.0], [0.0, -13.127, 0.0], [0.0, 0.0, 27.873]], "elements": ["Si", "Si", "Si", "Co", "Co", "Co", "Si", "Si", "Si", "Co", "Co", "Co", "Co", "Co", "Co", "Co", "Co", "Co", "Si", "Si", "Si", "Si", "Si", "Si", "Si", "Si", "Si", "Co", "Co", "Co", "Si", "Si", "Si", "Co", "Co", "Co", "Co", "Co", "Co", "Co", "Co", "Co", "Si", "Si", "Si", "Si", "Si", "Si", "Si", "Si", "Si", "Co", "Co", "Co", "Si", "Si", "Si", "Co", "Co", "Co", "Co", "Co", "Co", "Co", "Co", "Co", "Si", "Si", "Si", "Si", "Si", "Si", "Ag", "Ag", "Ag", "Ag", "Ag", "Ag", "Ag", "Ag", "Ag", "Ag", "Ag", "Ag", "Ag", "Ag", "Ag", "Ag", "Ag", "Ag", "Ag", "Ag", "Ag", "Ag", "Ag", "Ag", "Ag", "Ag", "Ag", "Ag", "Ag", "Ag", "Ag", "Ag", "Ag", "Ag", "Ag", "Ag", "Ag", "Ag", "Ag", "Ag"], "positions_angstrom": [[-2.959, -6.095, 5.5], [-2.959, -1.719, 5.5], [-2.959, -10.471, 5.5], [-2.418, -8.262, 6.094], [-2.418, -3.887, 6.094], [-2.418, -12.638, 6.094], [-0.535, -7.01, 6.042], [-0.535, -2.634, 6.042], [-0.535, -11.386, 6.042], [-0.067, -4.866, 6.728], [-0.067, -0.49, 6.728], [-0.067, -9.242, 6.728], [-4.607, -7.004, 6.892], [-4.607, -2.628, 6.892], [-4.607, -11.379, 6.892], [-2.205, -6.088, 7.656], [-2.205, -1.712, 7.656], [-2.205, -10.463, 7.656], [-4.101, -4.767, 7.426], [-4.101, -0.392, 7.426], [-4.101, -9.143, 7.426], [-1.541, -8.329, 8.167], [-1.541, -3.953, 8.167], [-1.541, -12.705, 8.167], [-6.16, -6.151, 8.536], [-6.16, -1.776, 8.536], [-6.16, -10.527, 8.536], [-5.522, -8.279, 9.136], [-5.522, -3.904, 9.136], [-5.522, -12.655, 9.136], [-3.682, -6.968, 9.112], [-3.682, -2.592, 9.112], [-3.682, -11.343, 9.112], [-3.094, -4.831, 9.768], [-3.094, -0.456, 9.768], [-3.094, -9.207, 9.768], [-1.539, -7.01, 10.044], [-1.536, -2.642, 10.036], [-1.541, -11.388, 10.038], [-5.299, -6.084, 10.665], [-5.293, -1.72, 10.662], [-5.297, -10.475, 10.667], [-0.962, -4.779, 10.681], [-0.961, -0.401, 10.67], [-0.962, -9.153, 10.67], [-4.667, -8.331, 11.249], [-4.656, -3.959, 11.262], [-4.661, -12.702, 11.264], [-3.092, -6.14, 11.646], [-3.11, -1.78, 11.608], [-3.113, -10.526, 11.636], [-2.447, -8.281, 12.161], [-2.445, -3.911, 12.171], [-2.451, -12.648, 12.15], [-0.549, -6.936, 12.324], [-0.529, -2.577, 12.281], [-0.543, -11.334, 12.311], [-0.013, -4.798, 12.906], [-0.008, -0.446, 12.869], [-0.023, -9.2, 12.86], [-4.599, -7.042, 13.074], [-4.586, -2.687, 13.114], [-4.6, -11.441, 13.134], [-2.195, -6.065, 13.761], [-2.19, -1.687, 13.64], [-2.212, -10.45, 13.72], [-4.092, -4.821, 13.763], [-4.1, -0.468, 13.751], [-4.119, -9.178, 13.729], [-1.6, -8.314, 14.219], [-1.579, -3.791, 14.239], [-1.589, -12.685, 14.216], [-9.689, -15.276, 15.908], [-6.845, -14.39, 15.882], [-10.883, -12.454, 15.934], [-8.344, -17.979, 16.32], [-11.844, -17.053, 15.73], [-9.453, -22.128, 16.143], [-7.0, -20.396, 16.224], [-10.536, -19.616, 15.781], [-8.198, -24.601, 16.258], [-12.13, -23.009, 15.589], [-11.352, -14.69, 18.105], [-8.876, -13.455, 18.09], [-6.372, -12.136, 18.167], [-10.178, -17.243, 18.146], [-7.611, -15.999, 18.119], [-11.331, -21.298, 18.099], [-8.916, -19.961, 18.214], [-6.338, -18.622, 18.192], [-10.148, -23.919, 18.176], [-7.579, -22.606, 18.167], [-9.486, -15.363, 20.228], [-7.011, -14.051, 20.228], [-10.724, -12.738, 20.228], [-8.248, -17.989, 20.228], [-11.961, -16.676, 20.228], [-9.486, -21.927, 20.228], [-7.011, -20.614, 20.228], [-10.724, -19.302, 20.228], [-8.248, -24.552, 20.228], [-11.961, -23.24, 20.228], [-11.342, -14.707, 22.265], [-8.867, -13.394, 22.265], [-6.392, -12.082, 22.265], [-10.105, -17.332, 22.265], [-7.63, -16.02, 22.265], [-11.342, -21.27, 22.265], [-8.867, -19.958, 22.265], [-6.392, -18.645, 22.265], [-10.105, -23.896, 22.265], [-7.63, -22.583, 22.265]]}, "run_times": ["search of a film's placings with PET-MAD (112 atoms): 108 s on 16 vCPUs (AMD EPYC).", "r²SCAN+rVV10 relaxation of a slab, 5 runs (40 to 112 atoms): 42 to 404 s each on 16 vCPUs (AMD EPYC, Intel Xeon)."]}